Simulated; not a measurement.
{"film": "amorphous In–Ga–Zn oxide (In:Ga:Zn = 10:1:1)", "defect": "one added H", "method": "Plane-wave PAW DFT in VASP 6.6.1, with the potentials In_d, Ga_d_GW, Zn, O and H, at 450 eV, in a periodic amorphous cell of about 72 metal atoms, made self-consistent at the one k-point (¼, ¼, ¼). Each run begins with a rough one in PBEsol, which in a charged cell gives a BRMIX warning, as it starts from neutral atoms. Every run is a single point at a structure that r²SCAN relaxed in our DFT code, in a cell that a learned potential had quenched. A defect's structure is a minimum from a search about one site. It needn't be the lowest there, nor its charge the stable one. The cell has one defect for about 100 O, and a uniform background cancels any charge. Its O are matched to the perfect film's by the least movement, which also names any vacant site, and a distance from the defect is from the nearest of that site and its H. The O K edge is the absorption of X-rays by one O's 1s electron, in the dipole approximation, as the mean of three polarisations. The cell is made self-consistent, without spin, with a whole 1s electron or half of one taken from that O and from the cell, in the meta-GGA r²SCAN or LAK. With that density held, the empty levels are found at four special k-points. A line's energy is its level, plus the cost in total energy of the whole hole in the same functional, plus one constant for each method, which puts crystalline ZnO's highest peak at 537.6 eV, the median of seven published spectra, which span 1.1 eV. Lines are Gaussians, 1 eV wide at half height, and there are no vibrations or excitations of a second electron. Everything is for 528 to 548 eV. The edge is where the cross-section first reaches 0.25 Mb, the mean energy is weighted by it, and a peak is a maximum that stands out by 3% of the highest. An initial-state shift is the depth of r²SCAN's 1s level with no hole, less the mean in the perfect cell. For that, the levels of the half of the atoms that lie furthest from the defect are aligned with the perfect cell's. The O is the hydroxyl's, or at a vacancy the one within 4 Å whose level the vacancy changes most, up or down. It's compared with the O at the same site of the perfect film. A film's spectrum would be the mean over all its O. The initial-state shifts aren't corrected for the charged defect's periodic images or background. In, Ga and Zn count as bonded to O within 2.65, 2.35 and 2.5 Å, and to H within 2.45, 2.2 and 2.25, and H to O within 1.3.", "film's_making": "The film is modelled by 7 cubic, periodic and stoichiometric cells of 177 atoms, with no surface and no hydrogen of their own. A learned potential cooled each from a melt, at 30 K/ps from 1,900 to 700 K, at no pressure. Most compositions were cooled more slowly, but those like this one then tend to crystallise. 1 more of this film's cells was dropped for beginning to crystallise. r²SCAN relaxed the cells to zero pressure, though a cube keeps a shear stress of about 1 GPa, and aged them: it put a vacancy (neutral, and +2) or a proton at each O, or a hydride beside each metal atom, relaxed, undid that and relaxed again, and kept any form that was over 0.04 eV lower with no O–O or metal–metal bond. A wider search can still find lower ones. A sputtered or ALD film isn't made so, and its structure may differ.", "known_errors": "At three sites in r²SCAN with a whole hole, a 3×3×3 mesh in place of the four k-points changed the cross-section by 1% on average, and moved the edge and peaks by at most 0.1 eV, though a faint peak can come or go. No larger cell was tried, and no second code has repeated a spectrum.", "lab_check": "Six measured peaks of crystalline β-Ga₂O₃, In₂O₃ and Mg(OH)₂ were compared with our nearest ones. On the scale that we had fixed beforehand, from the highest peaks of ZnO and MgO, r²SCAN's with a whole hole were 1.0 eV off on average, or 30% of the peaks' spacing, which misses our bar of 15%. That matched different peaks of MgO, so after seeing the spectra we set the scale here on ZnO alone. On it the miss is 0.5 eV (15%) with a whole hole in either functional, which is no fresh test. Half a hole does as well on the oxides, but gives no separate first peak in the hydroxide. The heights weren't checked, and we found no measured spectrum of a film like these or of a defect.", "series": "O K edges: added H atoms in amorphous In–Ga–Zn oxide (In:Ga:Zn = 10:1:1)", "cell": {"name": "cell 2, site 77", "atoms_with_no_defect": "In60 Ga6 Zn6 O105", "side_Å": 13.31, "film's_density_g/cm³": 6.57}, "charge": "+1", "hydrogen_is": "a hydroxyl", "atoms_within_4_Å_of_the_defect_or_described_below,_by_their_numbers_in_this_cell,_xyz_in_Å": "H 177: 0.00 0.00 0.00; O 77: 0.74 0.56 0.38; O 110: -1.19 -1.00 -0.46; Zn 69: 0.80 -0.50 2.23; In 6: 2.00 0.95 -1.37; Ga 65: -0.40 -2.59 -0.06; In 59: -2.54 0.24 0.80; O 98: 0.20 1.05 -2.61; In 12: 0.15 2.73 0.74; O 74: -1.15 -0.19 2.59; In 51: -1.47 -0.22 -2.45; O 92: 0.49 -2.37 1.54; O 163: -1.72 2.18 1.37; O 145: -2.61 1.17 -1.20; O 107: 1.30 3.03 -1.13; O 157: 3.08 -0.87 -1.54; O 169: 3.15 -0.61 1.62; O 136: 0.91 -3.29 -1.15; O 83: 1.78 2.49 2.06; Ga 64: 3.17 1.27 1.67; O 97: -0.12 -1.37 -3.70; O 113: 3.53 1.80 -0.07", "O": "atom 77", "is": "a hydroxyl's O", "neighbours_(and_how_many_O_each_metal_has)": "Zn at 2.13 Å (5 O), In at 2.20 Å (6 O), In at 2.28 Å (5 O); H at 1.003 Å", "from_the_defect_Å": 1.0, "in_the_perfect_film": "Zn at 1.97 Å (4 O), In at 2.13 Å (6 O), Ga at 2.15 Å (5 O), In at 2.21 Å (5 O)", "moved_from_there_Å": 0.46, "initial-state_shift_in_r²SCAN_eV": 0.97, "of_which_the_change_from_the_perfect_film_eV": 1.11, "absorption_in_the_perfect_film": {"cross-section_in_Mb_at_every_0.5_eV_from_528_eV": {"r²SCAN, whole hole": "0.00 0.00 0.00 0.00 0.01 0.03 0.09 0.19 0.36 0.58 0.81 1.00 1.05 0.90 0.62 0.47 0.53 0.67 0.79 0.84 0.83 0.80 0.80 0.70 0.58 0.57 0.61 0.56 0.45 0.34 0.27 0.26 0.26 0.25 0.24 0.27 0.31 0.32 0.34 0.38 0.37", "r²SCAN, half a hole": "0.00 0.00 0.00 0.01 0.03 0.07 0.14 0.24 0.37 0.54 0.75 1.01 1.16 0.97 0.65 0.55 0.63 0.76 0.86 0.95 0.95 0.99 0.98 0.86 0.81 0.85 0.86 0.75 0.56 0.41 0.35 0.34 0.31 0.28 0.30 0.33 0.34 0.37 0.41 0.42 0.40", "LAK, whole hole": "0.00 0.00 0.00 0.00 0.01 0.04 0.10 0.20 0.38 0.60 0.81 0.98 1.00 0.86 0.61 0.47 0.52 0.65 0.75 0.79 0.79 0.76 0.76 0.68 0.57 0.56 0.57 0.54 0.45 0.35 0.27 0.26 0.26 0.25 0.25 0.27 0.30 0.32 0.34 0.37 0.36"}, "peaks_in_eV_(and_Mb)": {"r²SCAN, whole hole": "533.9 (1.06), 537.6 (0.84), 541.0 (0.61)", "r²SCAN, half a hole": "534.0 (1.16), 538.7 (1.00), 540.8 (0.87)", "LAK, whole hole": "533.8 (1.01), 537.8 (0.80)"}, "edge_eV": {"r²SCAN, whole hole": 531.7, "r²SCAN, half a hole": 531.55, "LAK, whole hole": 531.65}, "mean_energy_eV": {"r²SCAN, whole hole": 538.32, "r²SCAN, half a hole": 538.53, "LAK, whole hole": 538.31}}, "absorption_with_the_defect": {"cross-section_in_Mb_at_every_0.5_eV_from_528_eV": {"r²SCAN, whole hole": "0.00 0.00 0.00 0.00 0.00 0.00 0.00 0.00 0.02 0.06 0.15 0.31 0.54 0.75 0.89 0.88 0.72 0.56 0.53 0.71 1.02 1.34 1.51 1.34 1.08 1.01 0.92 0.78 0.63 0.50 0.38 0.32 0.28 0.24 0.24 0.27 0.27 0.25 0.25 0.28 0.30", "r²SCAN, half a hole": "0.00 0.00 0.00 0.00 0.00 0.00 0.01 0.02 0.05 0.10 0.19 0.32 0.49 0.69 0.86 0.88 0.67 0.45 0.44 0.57 0.75 0.93 1.11 1.27 1.30 1.23 1.22 1.40 1.39 1.01 0.68 0.51 0.37 0.34 0.36 0.33 0.31 0.31 0.33 0.34 0.34", "LAK, whole hole": "0.00 0.00 0.00 0.00 0.00 0.00 0.00 0.00 0.02 0.05 0.13 0.28 0.50 0.73 0.88 0.90 0.76 0.58 0.51 0.66 0.98 1.30 1.47 1.33 1.06 0.98 0.92 0.77 0.62 0.50 0.39 0.32 0.30 0.25 0.23 0.26 0.27 0.25 0.25 0.27 0.29"}, "peaks_in_eV_(and_Mb)": {"r²SCAN, whole hole": "535.2 (0.91), 539.0 (1.51)", "r²SCAN, half a hole": "535.3 (0.90), 539.9 (1.30), 541.7 (1.45)", "LAK, whole hole": "535.3 (0.92), 539.0 (1.47)"}, "edge_eV": {"r²SCAN, whole hole": 533.34, "r²SCAN, half a hole": 533.26, "LAK, whole hole": 533.42}, "mean_energy_eV": {"r²SCAN, whole hole": 539.31, "r²SCAN, half a hole": 539.93, "LAK, whole hole": 539.33}}, "change_from_the_perfect_film_eV": {"edge": {"r²SCAN, whole hole": 1.64, "r²SCAN, half a hole": 1.71, "LAK, whole hole": 1.76}, "mean energy": {"r²SCAN, whole hole": 0.99, "r²SCAN, half a hole": 1.4, "LAK, whole hole": 1.03}}, "run_times": ["r²SCAN ground state, with core levels and field gradients, in VASP, 2 runs (177 to 178 atoms): 630 to 857 s each on 16 vCPUs (AMD EPYC, Intel Xeon).", "r²SCAN single point with a core hole, and its absorption at that density, in VASP, 2 runs (177 to 178 atoms): 1,637 to 2,207 s each on 16 vCPUs (AMD EPYC, Intel Xeon).", "r²SCAN single point with half a core hole, and its absorption at that density, in VASP, 2 runs (177 to 178 atoms): 2,194 to 2,763 s each on 16 vCPUs (AMD EPYC, Intel Xeon).", "LAK single point with a core hole, and its absorption at that density, in VASP, 2 runs (177 to 178 atoms): 2,283 to 3,341 s each on 16 vCPUs (Intel Xeon).", "LAK ground state, with core levels and field gradients, in VASP, 2 runs (177 to 178 atoms): 697 to 1,003 s each on 16 vCPUs (Intel Xeon)."]}